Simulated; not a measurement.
{"formula": "YSc3C2Te2", "space_group": "P3m1", "property": "Bader charges", "method": {"name": "r²SCAN, with Bader's analysis of the density", "program": "our DFT code", "known_error": "In our tests on over 100 crystals, our DFT code's and VASP's mean charges of an element differed by 0.01 e in the median, and by about 0.3 e at most, in perchlorates, where our DFT code's match a calculation with all the electrons."}, "notes": ["A Bader charge is not an oxidation state: in a salt it's usually smaller, and in an alloy it also counts how the atoms share the space.", "Our own script averages the atoms' charges, and gives any maximum of the density on a bond between two like atoms of a non-metal or metalloid to those atoms.", "Electrons between the atoms, as in an electride, count as an atom's unless the density has a maximum there.", "The values leave out spin–orbit coupling."], "values": {"mean_charges_e": {"Y": 1.77, "Sc": 1.71, "C": -2.23, "Te": -1.22}, "mean_basin_volumes_Å3": {"Y": 14.7, "Sc": 10.7, "C": 20.6, "Te": 33.2}}, "structure": {"cell": {"a": 3.663, "c": 13.293}, "sites": [["Y", "1a", 0, 0, 0], ["Sc", "1a", 0, 0, 0.325], ["Sc", "1b", "1/3", "2/3", 0.5014], ["Sc", "1b", "1/3", "2/3", 0.8111], ["C", "1c", "2/3", "1/3", 0.4134], ["C", "1c", "2/3", "1/3", 0.9005], ["Te", "1a", 0, 0, 0.6564], ["Te", "1b", "1/3", "2/3", 0.1712]], "relaxed_in": "r²SCAN", "starting_structure": "a calculated one from the Open Quantum Materials Database"}, "ground_state": {"method": "r²SCAN", "program": "our DFT code", "energy_above_hull_meV_per_atom": 48, "magnetic_order": "none"}, "run_times": {"this_property": ["Our DFT code, r²SCAN single point with Bader charges (8 atoms, 784 k-points): 23 s on 4 vCPUs (AMD EPYC)."]}}